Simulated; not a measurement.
{"formula": "KCr2Cl6", "space_group": "P-31m", "property": "refractive index and optical absorption", "method": {"name": "r²SCAN+U+rVV10 by independent particles, moved to HSE06's gap, without excitons, local fields, phonons or spin–orbit coupling", "program": "dft", "known_error": "We have no test on magnets, and in our tests on 54 other crystals with direct gaps over 1.2 eV, it missed the refractive index measured below the gap by 3% on average."}, "notes": ["HSE06 can hold up moments and open a false gap in a compound that is really a metal, as many with one d electron or a mixed valence are.", "The onsets share the error of HSE06's gap. In our tests on 44 magnetic insulators of 3d metals, HSE06 missed the measured gap, mostly an edge of absorption, by 0.7 eV on average, and was usually too wide.", "The remaining notes are on the crystal's structure and ground state.", "In our tests on five chlorides and bromides, the gap in r²SCAN with a U was up to 1.5 eV too narrow.", "r²SCAN+U+rVV10 can choose the wrong magnetic order, or give one to a crystal that really has none."], "caution": "Some of these results are doubtful; see the notes after them.", "structure": {"cell": {"a": 6.317, "c": 6.736}, "sites": [["K", "1a", 0, 0, 0], ["Cr", "2d", "1/3", "2/3", 0.5], ["Cl", "6k", 0.3699, 0, 0.2965]], "relaxed_in": "r²SCAN+U+rVV10 (U = 1 eV on Cr)", "starting_structure": "a calculated one from the Alexandria database"}, "values": {"refractive_index_at_long_wavelengths": 2.34, "electronic_permittivity": 6.0, "refractive_index_at_589_nm": 1.83, "refractive_index_at_589_nm_by_polarisation": {"across c": 1.82, "along c": 1.86}, "birefringence_at_long_wavelengths": 1.536, "birefringence_at_589_nm": 0.255, "abbe_number": null, "onset_of_direct_absorption_at_1_per_μm_eV": 0.59, "onset_above_band_gap_eV": 0.03, "onset_of_direct_absorption_at_10_per_μm_eV": 0.64, "direct_absorption_at_589_nm_per_μm": 0, "efficiency_of_an_ideal_solar_cell_0.5_μm_thick_by_direct_absorption_percent": 5.8}, "ground_state": {"method": "r²SCAN+U+rVV10", "program": "dft", "energy_above_hull_meV_per_atom": 41, "magnetic_order": "ferromagnetic", "kind_of_order_is_decided_in_this_method": false}, "notes_on_the_results": {"notes": ["Every transition is moved up by 0.40 eV, which makes the least direct gap 0.59 eV, as in HSE06. The band gap in HSE06 is 0.57 eV, and without phonons nothing is absorbed between the two.", "The transition across r²SCAN+U+rVV10's least direct gap, at L, is weak: its Kane energy 2|p|²/m is 0.03 eV, as a mean over polarisations (0.04 across c and 0.00 along c). No transition at that point up to 3.0 eV higher has a mean Kane energy of 1 eV. But absorption is strong just above that gap, so the transition across the least direct gap doesn't describe the edge.", "Some polarisation reaches 1 per μm at 0.59 eV, but from 1.48 to 2.48 eV none does, and only at 3.09 eV do they all. By axis, it is first reached at 0.59 eV across c and 2.66 eV along c. In between, the strongest absorption falls back to 0.00 per μm, at 0.90 eV.", "Up to 8 eV, the mean ε₂, smoothed by 0.1 eV, has 5 peaks, of which the lowest in energy and the most prominent are 10 at 0.7 eV, 1.9 at 3.9 eV, 1.8 at 5.0 eV and 3.7 at 6.8 eV.", "The mean index rises by 0.1465 from 656 to 486 nm, for an Abbe number of 5.7, which doesn't count, since the crystal absorbs at or near those wavelengths.", "The mean indices, the absorption, its onsets and the efficiency are from n and k averaged over the three principal polarisations, whose permittivities are the eigenvalues of the complex tensor. The electronic permittivity is the mean of those eigenvalues in the static limit, and so needn't be the mean index squared. At 589 nm the three polarisations have indices of 1.68, 1.86 and 1.94. The calculated state has less symmetry than the space group, so the principal polarisations aren't those that the space group singles out, and this spectrum is that of one domain. A figure across c is from ε averaged over that plane.", "Sunlight (AM1.5G) offers 63.9 mA/cm² above the band gap of 0.57 eV, of which a film 500 nm thick on a mirror, with no reflection at its front, absorbs 23.0. With only the radiative loss of a perfect absorber with that gap, a film's efficiency would be 5.8%. That is as uncertain as the absorption near the edge.", "At photon energies where a polarisation has a negative ε₁ and an ε₂ under 0.05, it reflects light and hardly absorbs it, so its k counts as zero in the absorption, the onsets and the efficiency. That holds for a uniform film, and for these smeared lines, which have no far tails. Lines with tails could absorb much of that light, and so could a film of very fine grains, unless all three ε₁ are negative. Counting that k would raise the efficiency from 5.8 to 8.6%. Part of the solar current comes from photon energies at which a polarisation has a negative ε₁, and a flat face would reflect over 90% of its light. Leaving those k out would lower the efficiency from 5.8 to 4.6%.", "The shift exceeds the gap that it corrects, so the strength of the absorption near the edge is uncertain. Where that absorption is strong, the index is uncertain too, even at long wavelengths. In a magnet one shift for all transitions is crude, and those within an ion's own shell, which colour many such crystals, are missing. Its magnetic order, with its orbitals, has less symmetry than the given structure, and so adds to any difference between polarisations. Domains, or warmth, would average that part out.", "The order of its orbitals, or a slight distortion, splits polarisations that the given structure makes alike, so the spread of the onsets is unsure, and the birefringence may owe something to that order.", "The remaining notes are on the crystal's structure and ground state.", "The magnetic order is undecided, since the lowest states are too close to rank with confidence.", "In its magnetic order, a distortion strains the crystal by up to 1.7% and shifts atoms by up to 0.08 Å, which is averaged out in the structure that is given."]}, "run_times": {"this_property": ["HSE06 single point with band energies, 3 runs (9 atoms, 36 k-points, spin-polarised): from 24 s (bands at 7 k-points) to 41 s (bands at 5 k-points) on 16 vCPUs (Intel Xeon), summing to 97 s.", "PBEsol+U single point, 2 runs (9 atoms, 12 k-points, spin-polarised): 7 to 12 s each on 4 vCPUs (Intel Xeon).", "PBEsol+U search for the lowest filling of the orbitals (9 atoms, 12 k-points, spin-polarised, light settings): 30 s on 4 vCPUs (Intel Xeon).", "r²SCAN+U+rVV10 single point with independent-particle optics (9 atoms, 192 k-points, 48-point k-mesh for the optics, 96 bands, k·p interpolation between the k-points, spin-polarised): 73 s on 16 vCPUs (Intel Xeon).", "r²SCAN+U+rVV10 single point with independent-particle optics (9 atoms, 192 k-points, 1 k-point for the optics, 22 empty bands, spin-polarised): 57 s on 16 vCPUs (Intel Xeon).", "Together these used 64 vCPU-minutes."]}}